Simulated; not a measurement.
{"formula": "Sr3MgIn3", "space_group": "C2/m", "property": "Bader charges", "method": {"name": "r²SCAN, with Bader's analysis of the density", "program": "our DFT code", "known_error": "In our tests on over 100 crystals, our DFT code's and VASP's mean charges of an element differed by 0.01 e in the median, and by about 0.3 e at most, in perchlorates, where our DFT code's match a calculation with all the electrons."}, "notes": ["Sites are numbered by element in the order of the structure's list, and are given only where an element's atoms differ by 0.05 e or more.", "A Bader charge is not an oxidation state: in a salt it's usually smaller, and in an alloy it also counts how the atoms share the space.", "Our own script averages the atoms' charges, and gives any maximum of the density on a bond between two like atoms of a non-metal or metalloid to those atoms.", "Electrons between the atoms, as in an electride, count as an atom's unless the density has a maximum there."], "structure": {"cell": {"a": 12.46, "b": 4.951, "c": 16.514, "beta": 110.59}, "sites": [["Sr", "4i", 0.0267, 0, 0.3809], ["Sr", "4i", 0.1073, 0, 0.923], ["Sr", "4i", 0.2433, 0, 0.2276], ["Mg", "4i", 0.2587, 0, 0.5924], ["In", "4i", 0.3739, 0, 0.4548], ["In", "4i", 0.3953, 0, 0.9226], ["In", "4i", 0.4616, 0, 0.766]], "relaxed_in": "r²SCAN", "starting_structure": "a calculated one from the Alexandria database"}, "values": {"mean_charges_e": {"Sr": 1.32, "Mg": 1.13, "In": -1.69}, "charges_of_unlike_sites_e": {"In1": -1.94, "In2": -1.36, "In3": -1.78}, "mean_basin_volumes_Å3": {"Sr": 23.8, "Mg": 12.8, "In": 51.4}}, "ground_state": {"method": "r²SCAN", "program": "our DFT code", "energy_above_hull_meV_per_atom": 27, "magnetic_order": "none"}, "run_times": {"this_property": ["Our DFT code, r²SCAN single point with Bader charges (14 atoms, 225 k-points): 14 s on 16 vCPUs (AMD EPYC)."]}}